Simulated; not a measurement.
{"formula": "SbB3O6", "space_group": "C2", "property": "piezoelectric response", "method": {"name": "r²SCAN, from the Berry phases and stresses of strained cells, the Born charges and the vibrations at Γ, at 0 K", "program": "dft", "known_error": "In our tests of r²SCAN on three crystals like wurtzite, d₃₃ was 2 to 20% from the measured one, and a soft crystal's coefficients, or those whose electrons' and atoms' parts largely cancel, can be much further off."}, "notes": ["The coefficients are the independent ones of one domain, in Voigt's notation, with x along a and y in the plane of a and b. e is for a held strain, and d for a free crystal.", "The values leave out spin–orbit coupling.", "The remaining notes are on the crystal's structure and ground state.", "The gap in r²SCAN is typically 20 to 30% too narrow, by our tests."], "structure": {"cell": {"a": 7.122, "b": 5.015, "c": 6.42, "beta": 105.61}, "sites": [["Sb", "2a", 0, 0, 0], ["B", "2b", 0, 0.7339, 0.5], ["B", "4c", 0.2454, 0.578, 0.302], ["O", "4c", 0.0932, 0.9132, 0.6876], ["O", "4c", 0.1481, 0.567, 0.4537], ["O", "4c", 0.1983, 0.7258, 0.1166]], "relaxed_in": "r²SCAN", "starting_structure": "a calculated one, made by putting other elements into a structure from the Materials Project or the Crystallography Open Database and relaxing it with the learned potential PET-OMat"}, "values": {"largest_longitudinal_e_C_per_m2": 0.91, "largest_longitudinal_d_pC_per_N": 15.2, "largest_shear_d_pC_per_N": 26.7, "size_of_hydrostatic_d_pC_per_N": 12.5, "largest_longitudinal_g_mV_m_per_N": 277, "largest_thickness_coupling_k2_percent": 12.2, "largest_shear_thickness_coupling_k2_percent": 15.7, "largest_clamped_film_e31f_C_per_m2": 0.59, "largest_harvesting_figure_GPa": 3.0, "e_C_per_m2": {"e14": 0.07, "e16": -0.65, "e21": -0.7, "e22": -0.57, "e23": -0.35, "e25": 0.08, "e34": -0.55, "e36": -0.17}, "d_pC_per_N": {"d14": 1.8, "d16": -8.1, "d21": 2.5, "d22": -14.1, "d23": -0.8, "d25": 4.3, "d34": -26.6, "d36": -3.5}, "elastic_constants_GPa": {"C11": 222, "C12": 68.8, "C13": 58.0, "C22": 55.9, "C23": 11.9, "C33": 142, "C44": 21.3, "C55": 84.5, "C66": 79.3, "C15": -53.7, "C25": 13.5, "C35": -48.1, "C46": -4.0}}, "ground_state": {"method": "r²SCAN", "program": "dft", "energy_above_hull_meV_per_atom": 0, "magnetic_order": "none"}, "notes_on_the_results": {"notes": ["The longitudinal e is largest in size along (x, y, z) = (0.71, 0.71, 0.03), at −0.91 C/m². Of that, +0.49 comes from the electrons with the atoms held, and −1.40 from the atoms' shifts.", "A plate's most nearly longitudinal thickness vibration has a coupling k² of up to 12.2%, with the plate's normal along (x, y, z) = (0.00, 0.95, 0.33). Along it, the static permittivity with the cell held is 5.8, and the stiffness against stretching is 57 GPa. A shear thickness vibration's k² is up to 15.7%, with the normal along (x, y, z) = (0.45, 0.00, 0.89).", "In a film that its substrate holds in the plane, the transverse coefficient e₃₁,f, which is the charge on its faces for a stretch in the plane, is up to 0.59 C/m² in size, with the film's normal along (x, y, z) = (−0.16, 0.33, 0.93). The harvesting figure e₃₁,f²/ε is up to 3.0 GPa, with the normal along (x, y, z) = (0.00, 0.50, 0.87), where the film's relative permittivity is 11.7.", "In size, the largest longitudinal d is 15.2 pC/N, along (x, y, z) = (0.00, 0.83, 0.56). The largest voltage coefficient g of a plate with electrodes on its faces, which is d over the free crystal's permittivity, both along its normal, is 277 mV m/N, along b. The largest shear coefficient of any cut is 26.7 pC/N in size, with the field along (x, y, z) = (0.04, 0.00, 1.00), and the shear in a plane that contains the field. The hydrostatic coefficient, which is the polarisation that an equal pressure on all sides gives, is 12.5 pC/N in size. For a field along the polar axis, in whichever sense gives the larger result, the least of the three principal strain coefficients is −3.5 pC/N."]}, "run_times": {"this_property": ["r²SCAN DFPT Γ-point phonons, permittivity and Born charges with their ground state (10 atoms, 96 k-points, 256-point k-mesh for the field's response in a reduced basis): 3.6 min on 16 vCPUs (AMD EPYC).", "r²SCAN single point with Berry-phase polarisation, 9 runs (10 atoms, 144 k-points): 18 to 42 s each on 4 vCPUs, summing to 4.4 min.", "Together these used 76 vCPU-minutes."]}}